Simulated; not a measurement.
{"formula": "FeAu2InO6", "space_group": "C2/c", "property": "orbital make-up of the electronic states", "method": {"name": "r²SCAN+U (U = 2.5 eV on Fe), with Löwdin's projections of the states", "program": "our DFT code", "known_error": "In our tests on eleven compounds of Cr to Ni, VASP's U, which acts on other orbitals than our DFT code's, gave the d states 1 to 9 points more of the valence edge, in one made the lowest empty state another band's, and moved the d states' centre up by up to 0.4 eV and the anion's p down by up to 0.6 in the five where those were compared, while another choice of orbitals often changes a share by 10 to 60% of itself."}, "notes": ["Our DFT code projects the states on free atoms' orbitals, made orthogonal by Löwdin's method, and our own script averages over energy, so counts and shares are approximate.", "A shell's centre is the mean energy of the middle 80% of its filled states, over all its element's atoms, and its marks are the means around their 10% and 90% points. Its count includes its share of the bonds, so a formally empty shell has one too.", "What a shell has below the lowest energy that is counted, as in the 2s bands of N, O and F, is left out, so its count can be short.", "Energies are from the valence-band top, and states are counted down to −12 eV, or −17 for In 5s. A shell may have gaps between its marks, so its centre is a mean and needn't be a level. Weight in a distant band can pull a mark far out, and the centre too.", "The U lowers the filled states of the shell that it acts on and raises the empty ones, so these figures depend on its size.", "The shares of the highest filled and the lowest empty state are means over any states that are degenerate with them. Those within 0.3 eV can differ, since a flatter band nearby can outweigh that state.", "The rest of the states lies in shells that aren't named, such as most elements' outer s, or in no orbital, as between the atoms. Most metals' empty p shells aren't projected on, so their neighbours' counts and shares take in part of that weight.", "These states are calculated without spin–orbit coupling, which would split Au 5d and In 5p.", "The remaining notes are on the crystal's structure and ground state.", "In our tests on oxides, the gap in r²SCAN with a U missed measured ones by 0.5 eV on average, and was about as often too wide as too narrow.", "r²SCAN+U can choose the wrong magnetic order, or give one to a crystal that really has none."], "structure": {"cell": {"a": 12.034, "b": 7.229, "c": 5.815, "beta": 106.51}, "sites": [["Fe", "4e", 0, 0.1124, 0.25], ["Au", "8f", 0.2466, 0.3712, 0.2557], ["In", "4e", 0, 0.6308, 0.25], ["O", "8f", 0.0743, 0.3303, 0.131], ["O", "8f", 0.0858, 0.0784, 0.6153], ["O", "8f", 0.185, 0.3769, 0.7635]], "relaxed_in": "r²SCAN+U (U = 2.5 eV on Fe)", "starting_structure": "a calculated one from the Alexandria database"}, "values": {"filled_shells": {"Fe 3d": {"electrons_per_atom": 5.6, "centre_eV": -6.32, "lower_mark_eV": -7.7, "upper_mark_eV": -2.4}, "Au 5d": {"electrons_per_atom": 8.8, "centre_eV": -4.09, "lower_mark_eV": -6.9, "upper_mark_eV": -1.4}, "In 5s": {"electrons_per_atom": 0.6, "centre_eV": -5.45, "lower_mark_eV": -7.4, "upper_mark_eV": -2.6}, "In 5p": {"electrons_per_atom": 0.7, "centre_eV": -4.07, "lower_mark_eV": -6.9, "upper_mark_eV": -1.5}, "O 2p": {"electrons_per_atom": 5.0, "centre_eV": -3.5, "lower_mark_eV": -6.9, "upper_mark_eV": -0.9}}, "shares_within_0.3_eV_of_the_valence_band_top_percent": {"O 2p": 67, "Au 5d": 29, "Fe 3d": 1, "the rest": 2}, "shares_within_0.3_eV_of_the_conduction_band_bottom_percent": {"Au 5d": 31, "O 2p": 30, "Fe 3d": 27, "In 5s": 2, "In 5p": 1, "the rest": 8}, "shares_of_the_highest_filled_state_percent": {"O 2p": 68, "Au 5d": 29, "the rest": 2}, "shares_of_the_lowest_empty_state_percent": {"Fe 3d": 31, "Au 5d": 30, "O 2p": 29, "In 5s": 4, "the rest": 7}}, "ground_state": {"method": "r²SCAN+U", "program": "our DFT code", "energy_above_hull_meV_per_atom": 70, "magnetic_order": "antiferromagnetic"}, "run_times": {"this_property": ["Our DFT code, r²SCAN+U single point with density of states (20 atoms, 80 k-points, 810-point k-mesh for the density of states, spin-polarised): 2.6 min on 16 vCPUs (AMD EPYC)."]}}